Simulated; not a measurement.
{"formula": "ThPt", "space_group": "Cmcm", "property": "optical response and colour of a metal", "method": {"name": "r²SCAN", "program": "dft", "known_error": "In our tests on 21 metals, its reflectance near 633 nm missed the measured one by 4 percentage points in the median, but by 19 to 28 in copper, TiN and AuAl₂, and in an earlier test by 38 in VN."}, "notes": ["The spectrum is that of independent particles, without local fields or spin–orbit coupling. The free electrons' damping isn't calculated, but taken as 0.1 eV. The transitions between bands are smeared by 0.1 eV, and their lifetimes, which would smooth peaks and dips, are left out.", "A reflectance is a flat surface's at normal incidence, and the colour is that of its mirror reflection in daylight. They and ε are means over polarisations. The film is free-standing and has that mean ε, and the sunlight is AM1.5G. The sphere is far smaller than the wavelength, and a value for a range is a mean over photon energy. The dip is the lowest clear local minimum from 390 to 750 nm, and its place is only rough.", "The lowest plasmon is taken as the first energy at which ε₁ rises through zero with an ε₂ under 2, or under 5 if that zero is sharp. The strongest peak of energy loss can lie far higher. Over 8 eV ε₁ often grazes zero, so the plasmon can be many eV wide, and another zero could have counted. Its energy hasn't been tested against measurement."], "values": {"unscreened_plasma_energy_of_free_electrons_eV": 5.14, "least_unscreened_plasma_energy_over_polarisations_eV": 4.79, "polarisation_of_plasmon_and_onset": "along a", "lowest_plasmon_eV": 13.89, "interband_onset_eV": null, "reflectance_percent": {"450 nm": 37, "550 nm": 50, "633 nm": 55, "650 nm": 56}, "permittivity_at_633_nm": {"ε1": -4.4, "ε2": 15}, "dip_in_reflectance": {"wavelength_nm": 440, "reflectance_percent": 37}, "interband_ε2": {"0.5 eV": 55, "0.75 eV": 34, "1 eV": 31, "1.25 eV": 25, "1.5 eV": 21, "2 eV": 14, "3 eV": 10, "5 eV": 10}, "plasmonic_quality_−ε1/ε2_at_633_nm": 0.29, "colour_CIELAB": {"L*": 76, "a*": 0, "b*": 13, "C*": 13}, "sunlight_absorbed_by_an_opaque_piece_percent": 41, "daylight_through_a_10_nm_film_percent": 34, "width_of_hyperbolic_range_eV": 0.0, "absorption_of_a_small_sphere_in_water_um2_per_um3": {"400 to 700 nm": 20, "700 to 1350 nm": 5.9}, "mean_interband_ε2_from_800_to_2500_nm": 31}, "structure": {"cell": {"a": 3.934, "b": 11.284, "c": 4.446}, "sites": [["Th", "4c", 0, 0.136, 0.25], ["Pt", "4c", 0, 0.4037, 0.25]], "relaxed_in": "r²SCAN", "starting_structure": "a calculated one from the Materials Project"}, "ground_state": {"method": "r²SCAN", "program": "dft", "energy_above_hull_meV_per_atom": 0, "magnetic_order": "none"}, "notes_on_the_results": {"notes": ["The free electrons' plasma energy is 5.14 eV (5.3 along a, 4.8 along b and 5.3 along c). The plasmon is given for light polarised along a, where the crystal conducts best. That polarisation's ε₁ first rises through zero at 2.48 eV, but with an ε₂ of 9.3 that is too damped to count as a plasmon. The lowest zero that is sharp, or has little loss, is the plasmon at 13.89 eV.", "Up to 8 eV, the mean ε₂ of the transitions between bands has a local peak of 12 at 3.3 eV. For light polarised along a, the ε₂ of the transitions between bands is already over 1 at 0.3 eV, the lowest energy that is looked at, so no onset is given. A clear window, in which it stays under 1 just above the plasmon, is looked for only where the plasmon lies under 5 eV.", "At 633 nm, by axis, ε is −6.1 + 15i along a, −6.5 + 18i along b and −0.61 + 13i along c. Depending on the polarisation, it reflects 58% along a, 60% along b and 47% along c, a contrast of 13 points.", "Between 0.5 and 5 eV, a small sphere of it in water absorbs with its most prominent peak at 2.57 eV, where its cross-section for each volume is 25 μm² per μm³ and ε is −2.4 + 8.5i for the polarisation that absorbs most. By 5 eV that cross-section has risen further, to 45. The sphere's plasmon needs ε₁ near −3.5 and a small ε₂.", "From 2.03 eV to 2.72 eV, ε₁ is negative for one polarisation and positive for another, and that is the widest of several such stretches. But to count as hyperbolic it has to be larger in size than ε₂ in both, and no such range is 0.05 eV wide. Within that stretch it comes nearest at 2.58 eV, where ε is 1.4 + 9.0i along a, −2.2 + 8.4i along b and 2.6 + 10i along c."]}, "run_times": {"this_property": ["r²SCAN single point with independent-particle optics (4 atoms, 576 k-points, 63 empty bands): 4.4 min on 4 vCPUs (AMD EPYC)."]}}